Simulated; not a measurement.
{"formula": "MnPt7Ge2Bi2", "space_group": "I4/mmm", "property": "altermagnetism and spin splitting", "method": {"name": "r²SCAN", "program": "dft", "known_error": "Its classing of a given order agreed with a second analysis for all 137 antiferromagnets in our tests, so it is as sure as the calculated order and structure."}, "notes": ["The values leave out spin–orbit coupling.", "The remaining notes are on the crystal's structure and ground state.", "r²SCAN can give a metal moments that are too large, or that the real one lacks, and can choose the wrong order."], "structure": {"cell": {"a": 3.927, "c": 30.367}, "sites": [["Mn", "2a", 0, 0, 0], ["Pt", "2b", 0, 0, 0.5], ["Pt", "4e", 0, 0, 0.3042], ["Pt", "8g", 0, 0.5, 0.0656], ["Ge", "4e", 0, 0, 0.3841], ["Bi", "4e", 0, 0, 0.2106]], "relaxed_in": "r²SCAN", "starting_structure": "a calculated one from the Alexandria database"}, "values": {"is_altermagnet": false, "largest_spin_moment_within_a_sphere_μB": 4.05}, "ground_state": {"method": "r²SCAN", "program": "dft", "energy_above_hull_meV_per_atom": 50, "magnetic_order": "antiferromagnetic"}, "notes_on_the_results": {"notes": ["In the calculated order, spins are parallel out to 14.16 Å, and opposed in all of the Mn–Mn pairs at 15.44 Å and in none at 15.71 Å. The real crystal's pattern can be another.", "It isn't an altermagnet, since a translation takes one spin's atoms to the other's, which makes the two spins' bands the same at every k-point. None of the orders that were searched is one."]}}